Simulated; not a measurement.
{"formula": "Rb(H2)(SeH)", "space_group": "Pmc2_1", "property": "effective masses", "method": {"name": "r²SCAN+rVV10 without spin–orbit coupling or phonons, as the bare bands' conductivity masses, averaged over each edge's carriers at 300 K", "program": "The DFT code and BoltzTraP2 26.3.1", "known_error": "In our tests against HSE06 with spin–orbit coupling, r²SCAN's mean masses were 8% off for the electrons of 12 semiconductors and 13% off for the holes of nine, which were mostly too light."}, "notes": ["The layers lie in the ac plane.", "A carrier's mass is the harmonic mean over directions.", "The distance to the next band is the least at one k-point, among the states within 0.1 eV of the edge.", "Values are capped at 50 mₑ. A heavier mass is only rough, and the interpolation's noise can make it far too light.", "Coordinates of k are in the reciprocal axes of the conventional cell.", "The remaining notes are on the crystal's structure and ground state.", "The gap in r²SCAN+rVV10 is typically 20 to 30% too narrow, by our tests."], "caution": "Some of these results are doubtful; see the notes after them.", "values": {"electron_mass_mₑ": 1.2, "electron_masses_by_direction_mₑ": {"along a": 0.76, "along b": 1.3, "along c": 2.7}, "electron_mass_within_layers_mₑ": 1.2, "electron_density_of_states_mass_mₑ": 1.6, "effective_density_of_conduction_states_at_300_K_per_cm3": 5e+19, "conduction_bottom_at": "zone-boundary point k = (0.5, 0.5, 0)", "distance_to_the_next_conduction_band_eV": 0.2, "hole_mass_mₑ": 1.3, "hole_masses_by_direction_mₑ": {"along a": 0.57, "along c": 1.9, "along b": "over 50"}, "hole_mass_within_layers_mₑ": 0.87, "hole_density_of_states_mass_mₑ": 2.4, "effective_density_of_valence_states_at_300_K_per_cm3": 9.6e+19, "valence_top_at": "Γ", "distance_to_the_next_valence_band_eV": 0.19}, "structure": {"cell": {"a": 4.686, "b": 8.874, "c": 5.209}, "sites": [["Rb", "2a", 0, 0.1804, 0], ["H", "2b", 0.5, 0.0371, 0.3502], ["H", "2b", 0.5, 0.4059, 0.0729], ["H", "2b", 0.5, 0.4624, 0.9658], ["Se", "2b", 0.5, 0.1801, 0.4979]], "relaxed_in": "r²SCAN+rVV10", "starting_structure": "a calculated one from the Alexandria database"}, "ground_state": {"method": "r²SCAN+rVV10", "program": "dft", "energy_above_hull_meV_per_atom": 42, "magnetic_order": "none"}, "notes_on_the_results": {"notes": ["Holes, whose edge lies at Γ: 0.57 mₑ along a, 1.88 along c and 150 along b, with a harmonic mean of 1.30. Within the layers the mass runs from 0.57 mₑ along a to 1.88 along c, with a harmonic mean of 0.87. Their density-of-states mass, with all bands and valleys, is 2.45 mₑ. At the edge's own wavevector, the next band lies 0.25 eV lower. Among the states within 0.1 eV of the edge, that vertical distance falls to about 0.19 eV.", "HSE06 puts the conduction bottom at zone-boundary point k = (0, 0.5, 0), so the electrons' masses may differ from these."]}, "run_times": {"this_property": ["r²SCAN+rVV10 single point with band energies (10 atoms, 48 k-points, bands at 56 k-points): 11 s on 4 vCPUs (Intel Xeon).", "r²SCAN+rVV10 single point with band energies, 4 runs (10 atoms, 48 k-points): from 8 s (bands at 250 k-points) to 10 s (bands at 320 k-points) on 16 vCPUs (Intel Xeon), summing to 35 s.", "BoltzTraP2, band interpolation and Boltzmann transport (10 atoms, 6 bands, 520 irreducible k-points): 5 s on 4 vCPUs (Intel Xeon).", "Together these used 10 vCPU-minutes."]}}